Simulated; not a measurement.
{"formula": "Rb2(SH)Br", "space_group": "P2_1/m", "property": "electric field gradients and quadrupole couplings", "method": {"name": "r²SCAN+rVV10", "program": "dft", "known_error": "In our tests on 74 crystals, 83 quadrupole couplings of various elements lay typically 10% from the measured ones, and within 25% four times in five, though small ones can be far off."}, "notes": ["The gradients are for atoms at rest. Vzz is the tensor's principal value of largest size. A coupling is the size of eQVzz/h, for the isotope's tabulated quadrupole moment Q (Stone, IAEA, INDC(NDS)-0833, 2021). A site's number counts its element's sites in the structure's order.", "Our tests had no ²H.", "The remaining notes are on the crystal's structure and ground state.", "The gap in r²SCAN+rVV10 is typically 20 to 30% too narrow, by our tests."], "structure": {"cell": {"a": 6.83, "b": 5.034, "c": 9.215, "beta": 98.22}, "sites": [["Rb", "2e", 0.2207, 0.25, 0.3755], ["Rb", "2e", 0.2644, 0.25, 0.8928], ["H", "2e", 0.6302, 0.25, 0.7465], ["S", "2e", 0.7655, 0.25, 0.868], ["Br", "2e", 0.7208, 0.25, 0.367]], "relaxed_in": "r²SCAN+rVV10", "starting_structure": "a calculated one from the Alexandria database"}, "values": {"sites": {"Rb1": {"Vzz_1e21_V_per_m2": 0.85, "asymmetry": 0.4, "isotope": "87Rb", "quadrupole_coupling_size_MHz": 2.74, "highest_NQR_line_MHz": 1.41}, "Rb2": {"Vzz_1e21_V_per_m2": 1.3, "asymmetry": 0.24, "isotope": "87Rb", "quadrupole_coupling_size_MHz": 4.19, "highest_NQR_line_MHz": 2.11}, "H": {"Vzz_1e21_V_per_m2": 2.29, "asymmetry": 0.01, "isotope": "2H", "quadrupole_coupling_size_MHz": 0.158, "highest_NQR_line_MHz": 0.119}, "S": {"Vzz_1e21_V_per_m2": 20.1, "asymmetry": 0.02, "isotope": "33S", "quadrupole_coupling_size_MHz": 33.8, "highest_NQR_line_MHz": 16.9}, "Br": {"Vzz_1e21_V_per_m2": -1.17, "asymmetry": 0.72, "Vzz_axis": "at 52° to its shortest bond (to Rb)", "isotope": "79Br", "quadrupole_coupling_size_MHz": 8.72, "highest_NQR_line_MHz": 4.73}}}, "ground_state": {"method": "r²SCAN+rVV10", "program": "dft", "energy_above_hull_meV_per_atom": 14, "magnetic_order": "none"}, "notes_on_the_results": {"notes": ["By Löwdin's projections, Br's p orbital along the axis of Vzz holds 1.93 electrons, and the two across it 1.93 each on average. These counts move charge from anions to cations, so they compare only between sites with like neighbours, and to about 0.03 electron. In our tests an imbalance of under 0.2 electron followed the gradient poorly."]}, "run_times": {"this_property": ["r²SCAN+rVV10 single point with electric field gradients (10 atoms, 120 k-points): 26 s on 4 vCPUs (Intel Xeon).", "r²SCAN+rVV10 single point (10 atoms, 120 k-points): 28 s on 4 vCPUs (Intel Xeon).", "Together these used 3.6 vCPU-minutes."]}}